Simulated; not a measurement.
{"formula": "Cs7Cu6F19", "space_group": "P2_1/c", "property": "band gap", "method": {"name": "HSE06, without phonons or spin–orbit coupling", "program": "dft", "known_error": "In our tests on 44 magnetic insulators of 3d metals, HSE06 missed the measured gap, mostly an edge of absorption, by 0.7 eV on average, and was usually too wide."}, "notes": ["Excitations within a partly filled d shell can absorb light far below this gap.", "Coordinates of k are in the reciprocal axes of the conventional cell.", "The remaining notes are on the crystal's structure and ground state.", "r²SCAN can choose the wrong magnetic order, or give one to a crystal that really has none."], "values": {"band_gap_eV": 4.67, "gap_type": "indirect, but nearly direct", "valence_top_at": "Γ", "conduction_bottom_at": "zone-boundary point k = (0, 0.5, 0)", "least_direct_gap_eV": 4.7, "least_direct_gap_at": "Γ", "sizes_of_the_largest_moments_within_atomic_spheres_μB": {"Cu": 0.81}}, "structure": {"cell": {"a": 11.447, "b": 6.272, "c": 15.919, "beta": 97.46}, "sites": [["Cs", "2a", 0, 0, 0], ["Cs", "4e", 0.0942, 0.0083, 0.7069], ["Cs", "4e", 0.341, -0.0033, 0.9354], ["Cs", "4e", 0.4457, 0.0066, 0.6527], ["Cu", "4e", 0.1711, 0.0026, 0.4869], ["Cu", "4e", 0.2276, 0.5012, 0.8223], ["Cu", "4e", 0.2694, 0.5031, 0.6542], ["F", "2c", 0, 0, 0.5], ["F", "4e", 0.1182, 0.4982, 0.6908], ["F", "4e", 0.1376, 0.1922, 0.3901], ["F", "4e", 0.1414, 0.7242, 0.8634], ["F", "4e", 0.208, 0.7099, 0.0686], ["F", "4e", 0.2248, 0.2224, 0.0752], ["F", "4e", 0.3127, 0.2238, 0.2821], ["F", "4e", 0.3135, 0.6947, 0.7538], ["F", "4e", 0.3306, 0.5041, 0.9576], ["F", "4e", 0.4232, 0.5092, 0.6267]], "relaxed_in": "r²SCAN", "starting_structure": "a measured one from the Crystallography Open Database"}, "ground_state": {"method": "r²SCAN", "program": "dft", "energy_above_hull_meV_per_atom": 1, "band_gap_eV": 1.47, "magnetic_order": "antiferromagnetic"}, "run_times": {"this_property": ["HSE06 single point with band energies (64 atoms, 4 k-points, bands at 1 k-point, spin-polarised): 88 s on 32 vCPUs (AMD EPYC)."]}}